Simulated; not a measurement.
{"formula": "CaZrO3", "space_group": "P4/mbm", "property": "lattice thermal conductivity", "of": {"temperature_K": 300}, "method": {"name": "harmonic phonons by finite displacements in r²SCAN", "program": "Our DFT code for the forces and phonopy 4.13 for the interpolation, with our own scripts for the force constants and sums", "known_error": "In our tests of r²SCAN, 11 of 136 crystals with a measured structure had an imaginary mode, and in 7 crystals whose lowest mode was at 20i to 73i cm⁻¹, VASP's lay within 9 cm⁻¹ of it."}, "notes": ["The remaining notes are on the crystal's structure and ground state.", "The gap in r²SCAN is typically 20 to 30% too narrow, by our tests."], "caution": "Some of these results are doubtful; see the notes after them.", "values": {"conductivity_W_per_m_K": null}, "structure": {"cell": {"a": 5.656, "c": 4.126}, "sites": [["Ca", "2c", 0, 0.5, 0.5], ["Zr", "2a", 0, 0, 0], ["O", "2b", 0, 0, 0.5], ["O", "4g", 0.1743, 0.6743, 0]], "relaxed_in": "r²SCAN", "starting_structure": "a calculated one from the Alexandria database"}, "ground_state": {"method": "r²SCAN", "program": "our DFT code", "energy_above_hull_meV_per_atom": 80, "magnetic_order": "none"}, "notes_on_the_results": {"notes": ["No conductivity was calculated, since the Boltzmann equation needs every phonon to be real.", "There are imaginary modes at 10 of the 10 wavevectors that were calculated. The lowest calculated mode is 187i cm⁻¹ at Z. It has 91% of its kinetic energy on O. O moves furthest. So the crystal would distort at 0 K, unless zero-point motion prevents it. Heat can make such a structure stable, which harmonic phonons can't show.", "The remaining notes are on the crystal's structure and ground state.", "The crystal lies 80 meV per atom above another structure of this formula, a measured one (COD 1532747) in space group Pnma."]}, "run_times": {"this_property": ["Our DFT code, r²SCAN single point, 28 runs: from 14 s (10 atoms, 96 k-points) to 47 s (20 atoms, 48 k-points) on 4 vCPUs (Intel Xeon), summing to 14 min.", "Our DFT code, r²SCAN single point, 26 runs (40 atoms, 24 k-points): 9 to 25 s each on 16 vCPUs, summing to 5.9 min.", "Our DFT code, r²SCAN DFPT permittivity and Born charges with their ground state (10 atoms, 72 k-points, further k-points of its own for the field's response): 46 s on 4 vCPUs (Intel Xeon).", "phonopy, phonon spectrum and thermal properties from given force constants (10 atoms): 2 s on 4 vCPUs (Intel Xeon).", "phonopy, phonon density of states from given force constants (10 atoms): 3 s on 4 vCPUs (Intel Xeon).", "Together these used 2.6 vCPU-hours."]}}